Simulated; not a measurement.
{"formula": "Ba2La3Sn4", "space_group": "P2_1/c", "property": "electric field gradients and quadrupole couplings", "method": {"name": "r²SCAN", "program": "dft", "known_error": "In our tests on 74 crystals, none a known magnet or with a U, 83 quadrupole couplings lay typically 10% from the measured ones, but small ones can be far off, and in four salts with nearly degenerate d orbitals Fe's Mössbauer splittings were mostly 1.6 to 3 times too large."}, "notes": ["The gradients are for atoms at rest. Vzz is the tensor's principal value of largest size. A coupling is the size of eQVzz/h, for the isotope's tabulated quadrupole moment Q (Stone, IAEA, INDC(NDS)-0833, 2021). A site's number counts its element's sites in the structure's order.", "Spin–orbit coupling is left out, which can move the gradients at and beside Sn. In our tests it moved some heavy elements' by next to nothing, and Bi's in Bi₂Se₃ by over half.", "The gradients are those of the magnetic state, whose order, uneven filling of the orbitals or slight distortion can give a site a gradient or an asymmetry that the structure's symmetry forbids. Where it makes a site's atoms differ, the largest is given. An NQR line leaves out the hyperfine field of that order, which would split it.", "The remaining notes are on the crystal's structure and ground state.", "r²SCAN can give a metal moments that are too large, or that the real one lacks, and can choose the wrong order."], "caution": "Some of these results are doubtful; see the notes after them.", "structure": {"cell": {"a": 8.856, "b": 8.996, "c": 8.617, "beta": 106.78}, "sites": [["Ba", "4e", 0.3071, 0.1773, 0.4292], ["La", "2a", 0, 0, 0], ["La", "4e", 0.2533, 0.6722, 0.2462], ["Sn", "4e", 0.0037, 0.6205, 0.8728], ["Sn", "4e", 0.4161, 0.5383, 0.6237]], "relaxed_in": "r²SCAN", "starting_structure": "a guess, made by putting other elements into another crystal's structure, and relaxing or resizing it with learned potentials"}, "values": {"sites": {"Ba": {"Vzz_1e21_V_per_m2": 7.6, "asymmetry": 0.37, "isotope": "137Ba", "quadrupole_coupling_size_MHz": 43.4, "highest_NQR_line_MHz": 22.2}, "La1": {"Vzz_1e21_V_per_m2": -5.79, "asymmetry": 0.93, "Vzz_axis": "towards a neighbouring Sn", "isotope": "139La", "quadrupole_coupling_size_MHz": 28.8, "highest_NQR_line_MHz": 5.61}, "La2": {"Vzz_1e21_V_per_m2": -6.33, "asymmetry": 0.62, "Vzz_axis": "towards a neighbouring Sn", "isotope": "139La", "quadrupole_coupling_size_MHz": 31.5, "highest_NQR_line_MHz": 6.49}, "Sn1": {"Vzz_1e21_V_per_m2": 18.0, "asymmetry": 0.41}, "Sn2": {"Vzz_1e21_V_per_m2": 19.7, "asymmetry": 0.23}}}, "ground_state": {"method": "r²SCAN", "program": "dft", "energy_above_hull_meV_per_atom": 0, "magnetic_order": "ferromagnetic", "kind_of_order_is_decided_in_this_method": false}, "notes_on_the_results": {"notes": ["At Ba, Sn1 and Sn2, a coarser mesh of k-points may change the gradient by up to a quarter, or by 0.04 × 10²¹ V/m² where it is small.", "Where the asymmetry is near 1, Vzz's sign and axis say little.", "The remaining notes are on the crystal's structure and ground state.", "The magnetic order is undecided, since the lowest states are too close to rank with confidence."]}, "run_times": {"this_property": ["r²SCAN single point with electric field gradients, 2 runs (18 atoms, spin-polarised): 2.1 min (144 k-points) and 4.1 min (288 k-points) on 16 vCPUs (AMD EPYC)."]}}